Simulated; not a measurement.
{"step": "Ta(CH3O)4(NH2)* → Ta(CH3O)3(NH2)* + CH3O*", "face": "ε-TaN(10-11)", "about": "Part of a network of reactions for the thermal atomic layer deposition of TaN on itself. The slab was cut from the crystal at rev-vdW-DF2's lattice (a = 5.210, c = 2.913 Å), and is 9.2 Å thick, with its lowest 58% of atoms held and N outermost. In rev-vdW-DF2 it had the lowest surface energy of 12 endings with the film's own formula, of 4 low-index faces that aren't polar, each in its smallest cell. In rev-vdW-DF2's tests of this slab with Cl, CO and an adatom, a finer k-mesh than the energies' moved an energy of adsorption by up to 0.02 eV (0.7%), a wider cell (where the site was the same) by 0.006 eV (0.3%), and more held layers by 0.03 eV (1.1%), where the percentages are of those energies' mean size. Vibrations are taken on a rigid slab, so by the reduced mass the stretch of a bond to one of its N, other than H's, can be a quarter or more too low. The film is taken to be this form of the crystal, though it may grow in another, or be amorphous.", "method": "Plane-wave PAW DFT in our DFT code. rev-vdW-DF2 made the structures and vibrations, from starts that learned potentials proposed, and r²SCAN+rVV10, optB88-vdW and RPBE are single points on those structures. optB88-vdW is close kin to rev-vdW-DF2, so their agreement shows little, and RPBE has no dispersion, so it binds large fragments too weakly. A star marks what is adsorbed. Each fragment is alone in its cell on a clean face, where a film that grows is crowded and rough. Energies are electronic, with no zero-point energy unless they say so. The slab is Ta84N84, with its lowest 98 atoms held, in a cell of 1.96 nm² by 27.5 Å, with a dipole correction. Its k-mesh is 2×2 shifted for structures and 2×2 shifted for energies, which are extrapolated from a Gaussian smearing of 0.2 eV. Each energy had a search for lower electronic states. rev-vdW-DF2's also tested for a magnet, and the other methods have spin only where it found one. Wavenumbers are with the slab held still, so by the reduced mass the stretch of a bond to one of its atoms is too low, by up to about half where that atom is much the lighter. Reactants and products are each at their lowest found, and apart, from runs that aren't among those timed here. Atoms count as bonded within 1.22 times the sum of their covalent radii plus 0.1 Å, and hollows of different stacking aren't told apart.", "search": "The learned potential PET-MAD began 18 scans and 40 guesses with the bonds half made, and refined the lowest, which it also tried at 24 other places. Another learned potential climbed from 32 copies of the lowest tops. DFT tried 2 of the lowest paths, and a lower one may exist. Moves between sites and conformers are taken to be faster than the step. One calculator jumped between all these structures, which is the likely cause of any warning on its trajectory's energy.", "known_errors": ["Against 15 barriers of small molecules on Ru, Rh, Ir and NiAl, derived from measurements (three are those of functionals that match molecular beams, one of them RPBE), the mean absolute error was 0.41 eV (46% of the mean size) in rev-vdW-DF2, 0.50 (55%) in r²SCAN+rVV10, 0.35 (39%) in optB88-vdW and 0.16 (18%) in RPBE. On average rev-vdW-DF2 put the 7 from the gas 0.56 eV (77%) too low, the 5 splittings on the surface 0.29 eV (31%) too low and the 3 recombinations 0.28 eV (22%) too high. In rev-vdW-DF2, 29 differences between them of over 0.2 eV (0.87 on average) were 58% off, and 86% had the right sign. So rev-vdW-DF2 missed our pass mark (0.2 eV and 25%, with differences under 50% off and 85% right in sign). RPBE met it. Trends between faces are barely tested. No measured case had a halogen, a precursor or a large ligand, or was on Mo or a silicide.", "In all 26 whole reactions that were checked against tabulated enthalpies (of metal halides, carbonyls and RuO₄), all four methods put the way from the gaseous precursor to the film too far uphill, by a mean 1.6 to 1.9 eV a molecule (47% to 57% of the mean size). Their spread doesn't show this error, and how it's shared among the steps is unknown.", "A random 162 steps were searched again on PET-MAD alone, about three times as hard and from another seed. In rev-vdW-DF2 its top was over 0.1 eV lower (about 14% of a typical barrier) in 24, and that much higher in 11. Only 10 of the lower ones were converged saddles that lead to the products, and those were at most 0.5 eV lower.", "As a test of the program alone, VASP made r²SCAN+rVV10 single points on the same structures for 1099 steps of smaller fragments without spin. Its barriers differed from our DFT code's by a mean 0.004 eV (0.6% of their mean size), and by at most 0.03."], "outcome": "The top is a saddle that was converged on DFT's forces, with a negative curvature along its mode. DFT relaxations from its two sides gave the structures before and after it. Those could stop at 0.05 eV/Å, so either may be a shelf and no true minimum. The Ta–O distance is already 2.74 Å in the minimum before this saddle, as such a bond is stretched in the reactant too.", "top_above_the_reactants_eV": {"rev-vdW-DF2": 0.06, "r²SCAN+rVV10": 0.07, "optB88-vdW": 0.04, "RPBE": -0.06, "range": "0.13 eV, of values near zero (0.03 eV without RPBE)"}, "reaction_energy_eV": {"rev-vdW-DF2": -1.29, "r²SCAN+rVV10": -1.36, "optB88-vdW": -1.33, "RPBE": -1.51, "range": "0.22 eV, 16% of their mean size (0.07 eV without RPBE)", "signs": "agree"}, "rates": {"about": "By transition-state theory, at kT/h over the highest in free energy of the top and the two sides, with no tunnelling, diffusion or count of equivalent paths. Where two fragments meet, a constant is per site, and is to be multiplied by both coverages. The adsorbate's atoms vibrate harmonically on a rigid slab, with imaginary modes and those under 50 cm⁻¹ raised to that, which understates the entropy of what is loosely bound.", "°C": [200, 300, 400], "forward": {"rev-vdW-DF2_zero_point_change_to_the_top_eV": 0.0, "rev-vdW-DF2_prefactor_over_the_top_at_300_°C_per_s": "4.5e+12", "log10_rate_constant_per_s": {"rev-vdW-DF2": [12.0, 12.2, 12.3], "r²SCAN+rVV10": [11.9, 12.1, 12.2], "optB88-vdW": [12.3, 12.3, 12.4], "RPBE": [13.0, 13.1, 13.1], "range": [1.1, 1.0, 0.9], "range_without_RPBE": [0.4, 0.2, 0.2]}}, "backward": {"rev-vdW-DF2_zero_point_change_to_the_top_eV": -0.01, "rev-vdW-DF2_prefactor_over_the_top_at_300_°C_per_s": "2.1e+12", "log10_rate_constant_per_s": {"rev-vdW-DF2": [-2.0, 0.5, 2.3], "r²SCAN+rVV10": [-2.8, -0.2, 1.7], "optB88-vdW": [-2.1, 0.4, 2.2], "RPBE": [-3.4, -0.5, 1.5], "range": [1.4, 1.0, 0.8], "range_without_RPBE": [0.8, 0.7, 0.6]}}}, "in_rev-vdW-DF2": {"apart": {"Ta(CH3O)4(NH2)*": "Ta to 2 N and 4 Ta; O to 2 Ta; O to 1 Ta (×2); N to 1 Ta", "Ta(CH3O)3(NH2)*": "Ta to 1 N and 4 Ta; O to 1 Ta (×2); N to 1 Ta", "CH3O*": "O to 2 Ta"}, "along_the_path": {"before": {"eV_against_the_top_on_the_structures_mesh": -0.06, "parting_Ta1–O11_Å": 2.74, "bonded": "Ta to 2 N and 4 Ta; O to 2 Ta; O to 1 Ta (×2); N to 1 Ta"}, "top": {"eV_against_the_top_on_the_structures_mesh": 0.0, "parting_Ta1–O11_Å": 3.19, "bonded": "Ta to 2 N and 4 Ta; O to 2 Ta; O to 1 Ta (×2); N to 1 Ta"}, "after": {"eV_against_the_top_on_the_structures_mesh": -0.47, "parting_Ta1–O11_Å": 4.21, "bonded": "Ta to 2 N and 4 Ta; O to 2 Ta; O to 1 Ta (×2); N to 1 Ta"}}, "at_the_top": {"bonds_to_the_slab_Å": {"Ta1–N(s)": [2.04, 2.26], "Ta1–Ta(s)": [2.94, 2.98, 3.07, 3.59], "O11–Ta(s)": [2.05, 2.37], "O16–Ta(s)": [2.27], "O21–Ta(s)": [2.07], "N22–Ta(s)": [2.2]}, "own_bonds_Å": {"Ta1–O6": 1.94, "C2–O6": 1.41, "C7–O11": 1.44, "Ta1–O16": 2.12, "C12–O16": 1.43, "Ta1–O21": 2.08, "C17–O21": 1.44, "Ta1–N22": 2.22}, "bader_charge_e": -0.75, "bader_charges_e": {"Ta1": 2.31, "C2": 0.53, "O6": -1.13, "C7": 0.46, "O11": -1.2, "C12": 0.48, "O16": -1.16, "C17": 0.47, "O21": -1.17, "N22": -1.22}, "work_function_eV": {"clean": 4.27, "with_it": 3.56}, "d_band_centre_of_the_bonded_atoms_when_clean_eV": 0.92, "largest_move_of_a_slab_atom_Å": 0.21, "wavenumbers_cm-1": "82i 47 71 77 86 108 118 124 128 139 150 155 164 177 190 205 211 227 231 254 274 285 326 377 382 408 429 475 484 491 639 741 762 978 988 1015 1070 1121 1122 1128 1131 1138 1139 1144 1148 1399 1412 1415 1418 1422 1428 1430 1436 1437 1439 1443 1453 1490 2888 2900 2910 2937 2945 2960 2968 2976 3003 3014 3016 3026 3320 3429", "structure_Å": "Ta1 0.00 0.00 1.20; C2 0.26 -0.96 4.20; H3 -0.25 -0.61 5.11; H4 1.32 -0.66 4.25; H5 0.21 -2.06 4.18; O6 -0.37 -0.42 3.06; C7 -3.10 -1.45 1.98; H8 -4.09 -1.90 2.12; H9 -2.92 -0.68 2.75; H10 -2.33 -2.23 2.09; O11 -3.02 -0.88 0.66; C12 -2.14 2.03 2.50; H13 -3.22 1.87 2.40; H14 -1.76 1.52 3.40; H15 -1.95 3.11 2.59; O16 -1.48 1.52 1.34; C17 1.21 2.56 2.60; H18 0.43 3.30 2.37; H19 0.98 2.04 3.54; H20 2.18 3.08 2.67; O21 1.30 1.59 1.54; N22 1.88 -1.16 1.45; H23 1.79 -2.02 2.00; H24 2.68 -0.63 1.80; Ta(s) -1.61 -0.94 -1.24; Ta(s) -1.96 2.32 -0.72; Ta(s) 1.74 -1.38 -0.73; N(s) -0.48 0.88 -0.82; Ta(s) 1.50 1.93 -0.50; N(s) -0.23 -1.74 0.17; Ta(s) -4.35 0.13 -0.52"}}, "notes": ["Whatever has over nine atoms other than H is in a wider cell than the rest. Each energy is taken against its own cell's clean slab.", "In RPBE the top lies below the reactants or the products, so the barrier is only the rise to the higher of those."], "run_times": ["a search for a fragment's poses with the learned potential PET-MAD (192 atoms): 2,387 s on 16 vCPUs (AMD EPYC).", "a search for a step's saddles with the learned potential PET-MAD (192 atoms): 2,097 s on 16 vCPUs (AMD EPYC).", "rev-vdW-DF2 search for a saddle and its ends in our DFT code, with the learned potential PET-MAD choosing the steps, 4 runs (192 atoms): 1,125 to 5,845 s each on 16 vCPUs (AMD EPYC, Intel Xeon).", "rev-vdW-DF2 relaxation of a slab in our DFT code (168 atoms): 202 s on 16 vCPUs (Intel Xeon).", "a run of our DFT code that needed more memory, 2 runs (168 to 192 atoms): 312 to 1,300 s each on 16 vCPUs (AMD EPYC, Intel Xeon).", "rev-vdW-DF2 single point on a slab in our DFT code, with a search for lower electronic states, 2 runs (168 to 192 atoms): 664 to 890 s each on 32 vCPUs (AMD EPYC).", "r²SCAN+rVV10 single point on a slab in our DFT code, with a search for lower electronic states, 2 runs (168 to 192 atoms): 526 to 1,000 s each on 16 vCPUs (AMD EPYC, Intel Xeon).", "optB88-vdW single point on a slab in our DFT code, with a search for lower electronic states, 2 runs (168 to 192 atoms): 496 to 937 s each on 16 vCPUs (Intel Xeon).", "RPBE single point on a slab in our DFT code, with a search for lower electronic states, 2 runs (168 to 192 atoms): 176 to 431 s each on 16 vCPUs (AMD EPYC, Intel Xeon).", "rev-vdW-DF2 single point on a slab in our DFT code, with a search for lower electronic states (168 atoms): 192 s on 16 vCPUs (AMD EPYC).", "searches for saddles and their ends with a learned potential, and not DFT (192 atoms): 61 s on one shared H100.", "rev-vdW-DF2 force constants of an adsorbate by finite differences in our DFT code, 4 runs (192 atoms): 3,761 to 12,812 s each on 16 vCPUs (AMD EPYC, Intel Xeon)."]}